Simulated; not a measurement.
{"formula": "BaYPd2In4", "space_group": "Amm2", "property": "electric field gradients and quadrupole couplings", "method": {"name": "r²SCAN", "program": "our DFT code", "known_error": "In our tests on 74 crystals, 83 quadrupole couplings of various elements lay typically 10% from the measured ones, and within 25% four times in five, though small ones can be far off."}, "notes": ["The gradients are for atoms at rest. Vzz is the tensor's principal value of largest size. A coupling is the size of eQVzz/h, for the isotope's tabulated quadrupole moment Q (Stone, IAEA, INDC(NDS)-0833, 2021). A site's number counts its element's sites in the structure's order.", "Spin–orbit coupling is left out, which can move the gradients at and beside In. In our tests it moved some heavy elements' by next to nothing, and Bi's in Bi₂Se₃ by over half."], "caution": "Some of these results are doubtful; see the notes after them.", "structure": {"cell": {"a": 7.912, "b": 4.568, "c": 10.688}, "sites": [["Ba", "2a", 0, 0, 0], ["Y", "2b", 0.5, 0, 0.1351], ["Pd", "2a", 0, 0, 0.2797], ["Pd", "2b", 0.5, 0, 0.8534], ["In", "4c", 0.2094, 0, 0.7119], ["In", "4c", 0.3122, 0, 0.4193]], "relaxed_in": "r²SCAN", "starting_structure": "a calculated one from the Open Quantum Materials Database"}, "values": {"sites": {"Ba": {"Vzz_1e21_V_per_m2": -3.15, "asymmetry": 0.93, "isotope": "137Ba", "quadrupole_coupling_size_MHz": 18.0, "highest_NQR_line_MHz": 10.2}, "Y": {"Vzz_1e21_V_per_m2": 8.34, "asymmetry": 0.71}, "Pd1": {"Vzz_1e21_V_per_m2": 10.7, "asymmetry": 0.23, "isotope": "105Pd", "quadrupole_coupling_size_MHz": 171, "highest_NQR_line_MHz": 50.9}, "Pd2": {"Vzz_1e21_V_per_m2": -4.19, "asymmetry": 0.16, "isotope": "105Pd", "quadrupole_coupling_size_MHz": 66.9, "highest_NQR_line_MHz": 20.0}, "In1": {"Vzz_1e21_V_per_m2": 7.83, "asymmetry": 0.8, "Vzz_axis": "at 67° to its shortest bond (to Pd)", "isotope": "115In", "quadrupole_coupling_size_MHz": 146, "highest_NQR_line_MHz": 23.1}, "In2": {"Vzz_1e21_V_per_m2": 8.54, "asymmetry": 0.18, "Vzz_axis": "at 85° to its shortest bond (to Pd)", "isotope": "115In", "quadrupole_coupling_size_MHz": 159, "highest_NQR_line_MHz": 26.5}}}, "ground_state": {"method": "r²SCAN", "program": "our DFT code", "energy_above_hull_meV_per_atom": 76, "magnetic_order": "none"}, "notes_on_the_results": {"notes": ["By Löwdin's projections, In1's p orbital along the axis of Vzz holds 0.64 electrons, and the two across it 0.75 each on average; In2's p orbital along the axis of Vzz holds 0.69 electrons, and the two across it 0.76 each on average. These counts move charge from anions to cations, so they compare only between sites with like neighbours, and to about 0.03 electron. In our tests an imbalance of under 0.2 electron followed the gradient poorly.", "The gradient at Pd1 and Pd2 is what is left of large parts that cancel. In our repeats of gradients over 0.3 × 10²¹ V/m² that passed our other checks, our DFT code's and VASP's sizes differed by over a quarter at 3 of 36 sites of Pd and 12 of 55 of Pt.", "At Ba, Y, Pd1 and Pd2, a coarser mesh of k-points may change the gradient by up to a quarter, or by 0.04 × 10²¹ V/m² where it is small.", "Where the asymmetry is near 1, Vzz's sign and axis say little."]}, "run_times": {"this_property": ["Our DFT code, r²SCAN single point with electric field gradients, 2 runs (8 atoms): 21 s (960 k-points) and 79 s (2,240 k-points) on 16 vCPUs (Intel Xeon).", "Our DFT code, r²SCAN single point (8 atoms, 480 k-points): 53 s on 4 vCPUs (Intel Xeon).", "Together these used 30 vCPU-minutes."]}}